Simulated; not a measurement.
{"material": "amorphous Ge₅S₇₁Se₂₄", "nominal_atomic_percent": {"Ge": 5.0, "S": 71.0, "Se": 24.0}, "how_its_cells_were_made": "A learned potential (a NEP) cooled 6 melts of about 100 atoms (starting temperature 1200 K) at 0.7 K/ps, under 0.3 GPa, and another, PET-MAD, annealed them. VASP, in r²SCAN+rVV10 without spin, then relaxed each glass's atoms and volume at 0 K. The melts were cooled under a load, which was chosen to bring six trial glasses near their measured densities. So fast a quench leaves more disorder than a real glass has, and the composition may really crystallise or unmix.", "cell": "Number 5 of 6. One cell's values scatter about the glass's.", "atoms_in_the_cell": {"Ge": 5, "S": 71, "Se": 24}, "structure": {"method": "A learned potential's quench, last relaxed in r²SCAN+rVV10 by our DFT code.", "cubic_cell_side_angstrom": 14.135, "positions_angstrom": {"Ge": [[0.34, 6.35, 4.42], [1.51, 10.48, 8.15], [6.54, 7.95, 5.82], [8.28, 10.35, 9.87], [14.08, 11.06, 11.35]], "S": [[9.73, 13.31, 9.04], [10.94, 2.09, 12.16], [10.17, 4.58, 4.01], [1.93, 11.77, 12.16], [9.72, 8.97, 4.77], [7.96, 12.82, 1.51], [3.56, 1.32, 10.69], [0.07, 9.68, 6.63], [12.5, 6.01, 1.53], [12.19, 11.75, 4.26], [1.95, 7.93, 13.16], [9.5, 7.18, 10.39], [9.7, 4.54, 8.47], [13.63, 12.79, 5.32], [3.17, 1.08, 5.8], [5.44, 6.01, 5.53], [9.96, 12.94, 7.05], [6.31, 11.4, 10.03], [7.9, 9.61, 1.2], [13.23, 4.87, 14.11], [8.12, 7.7, 4.24], [9.71, 12.47, 2.66], [3.59, 1.17, 3.8], [13.63, 12.87, 8.56], [11.26, 1.41, 2.7], [0.32, 9.54, 9.8], [9.84, 0.88, 13.4], [2.11, 4.1, 7.91], [3.18, 6.99, 1.87], [5.91, 0.48, 7.64], [1.2, 13.6, 12.85], [2.33, 13.87, 0.48], [5.18, 9.7, 5.27], [6.38, 2.04, 0.84], [5.95, 4.68, 13.02], [2.8, 10.86, 1.91], [1.17, 9.47, 4.92], [1.72, 1.41, 9.85], [2.67, 1.74, 0.35], [4.75, 1.93, 6.86], [7.15, 0.12, 5.93], [8.63, 13.89, 12.16], [9.43, 6.84, 14.07], [4.98, 7.92, 1.93], [12.69, 7.02, 11.35], [4.86, 10.66, 7.05], [3.56, 9.55, 8.22], [2.73, 6.26, 0.0], [11.36, 7.86, 9.96], [0.49, 4.17, 6.69], [1.54, 12.72, 8.27], [8.58, 3.68, 9.98], [5.28, 3.75, 0.61], [8.06, 12.49, 6.29], [2.98, 5.98, 8.16], [2.08, 7.62, 5.05], [4.68, 2.97, 10.14], [14.13, 7.04, 2.3], [1.1, 4.24, 4.7], [3.23, 11.82, 3.68], [6.96, 0.88, 11.81], [2.98, 8.03, 11.39], [13.15, 10.91, 2.67], [12.68, 10.04, 12.74], [7.24, 7.91, 7.94], [12.6, 1.84, 4.16], [8.1, 11.38, 0.1], [13.42, 2.94, 0.65], [13.23, 13.01, 10.58], [8.67, 9.44, 7.87], [10.17, 11.57, 10.08]], "Se": [[12.54, 6.64, 5.75], [14.04, 5.85, 10.09], [8.46, 8.73, 11.61], [5.07, 5.56, 7.67], [8.95, 3.16, 5.3], [1.2, 2.71, 1.72], [9.9, 8.64, 1.11], [13.35, 12.46, 1.1], [4.28, 4.62, 11.57], [11.49, 8.02, 4.0], [4.69, 13.45, 3.27], [11.76, 11.85, 13.64], [9.58, 3.92, 2.01], [10.39, 2.91, 7.1], [13.14, 3.66, 10.02], [8.12, 5.57, 1.15], [4.63, 10.01, 1.09], [9.76, 3.95, 11.83], [5.14, 8.34, 11.71], [0.35, 2.35, 11.37], [0.1, 0.34, 4.03], [9.67, 0.23, 3.75], [5.63, 10.63, 11.99], [5.61, 0.53, 13.54]]}}, "density": {"method": "The volume that VASP's r²SCAN+rVV10 gave after the learned potential's quench.", "known_error": "It was about 4% under the measured density in 32 chalcogenide glasses and films.", "g_per_cm3": 2.67}, "thermal_conductivity": {"method": "Calculated by the harmonic theory of Allen and Feldman, in r²SCAN+rVV10 without spin, by our plane-wave PAW DFT code. That relaxed the cell's atoms again at its volume, to 0.003 eV/Å, and found its force constants by perturbation theory, at 300 eV and Γ. They were interpolated to 4×4×4 wavevectors, with the long-ranged forces of the Born charges. A mode's diffusivity sums its couplings to the others by the heat flux, and we gave that sum's delta function a Gaussian's standard deviation of 0.55 meV, which is four spacings of the lower half of the modes. The modes have Bose–Einstein statistics, and the structure is frozen at every temperature. Anharmonicity, the long free paths of sound waves, any electrons' heat and a film's interfaces are left out.", "known_error": "It usually reads low, and it failed its check on changes. For about 35 chalcogenide glasses and films at room temperature, it gave a median of about 0.75 of the measured value, and 0.6 to 1.15 for eight in ten. Most bulk selenides read about 0.7, as did Ge₂Sb₂Te₅, the best-measured film, while one laboratory's films and two Te-rich glasses mostly read high. It followed the changes among bulk Ge–Ga–Se glasses, but among like tellurides it did worse than assuming none. Other temperatures are unchecked, and many such glasses soften or crystallise below 600 K.", "at_300_k_w_per_m_k": 0.154, "along_x_y_and_z_at_300_k_w_per_m_k": [0.147, 0.153, 0.162], "by_temperature_w_per_m_k": {"100 K": 0.138, "150 K": 0.147, "200 K": 0.151, "250 K": 0.153, "300 K": 0.154, "400 K": 0.155, "500 K": 0.156, "600 K": 0.156}}, "dielectric_response": {"method": "Perturbation theory in r²SCAN+rVV10 by our DFT code, on one shifted k-point, with the ions' part from the harmonic modes at Γ. One soft mode can dominate that part in a cell.", "known_error": "These weren't checked against measurements, and defect levels in a quenched cell's gap can inflate them. In 99 chalcogenide cells the electronic constant was a median 6% above that of a method in VASP, and the static one 9%.", "electronic_dielectric_constant": 5.07, "static_dielectric_constant": 5.72, "mean_born_charges_e": {"Ge": 2.52, "S": -0.24, "Se": 0.19}}, "run_times": ["r²SCAN+rVV10 relaxation, perturbation theory with a field and Allen–Feldman sums in our DFT code (100 atoms): 565 s on 16 vCPUs (AMD EPYC)."]}